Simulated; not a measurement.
{"material": "amorphous SiO₂", "defect": "Sn in place of Si", "method": "These results are calculated by density functional theory, in the hybrid HSE06 unless a key names another functional. The film is modelled by 6 periodic cells, with no surface, which were chosen from 12 for a low energy, a wide gap and few dangling bonds. First the learned potential PET-MAD-S 1.6 quenched them from the melt at about 80 K/ps, with springs to keep hot anions from pairing. r²SCAN then aged each by keeping whichever of over 100 local disturbances lowered it, and r²SCAN+rVV10 relaxed it to zero stress. Plain r²SCAN then relaxed its atoms once more. Each site is a random Si atom of a cell. The film only relaxes about the defect, and isn't melted or annealed with it, so an impurity that was there during growth may be bonded otherwise. Our plane-wave PAW DFT code relaxed each charge at fixed volume and spin, first in r²SCAN (500 eV) from distorted starts and from the neighbouring charges' structures, and then in HSE06 (450 eV) from the best of those, at the k-point (¼, ¼, ¼), with Γ too for the band edges. Spin–orbit coupling and zero-point motion are left out. Charged cells have Kumagai and Oba's correction, and vertical levels that of Gake et al., both in our own code, with the film's dielectric constants from perturbation theory in r²SCAN, at Γ in one to three of its cells.", "known_error": "In our tests, mostly on vacancies, H and main-group guests in oxides and nitrides, a site's thermodynamic level in HSE06 moved by 0.05 eV in VASP at the same structures (root mean square), by 0.2 in a cell four times as large, and by 0.2 with 60% more starts, which moved a mean of six sites by 0.1. Most hardly moved, and a few by 1 eV or more. Those starts moved HSE06's vertical levels by 0.4 eV, and formation energies in both HSE06 and r²SCAN by 0.2, apart from two sites in Si₃N₄. Where we compared them, HSE06's gaps of such cells lay from about 1.5 eV under measured ones (SiO₂ and AlN) to about 1 over (Nb₂O₅), so whether a level near an edge is in a real film's gap isn't settled.", "check_against_measurements": "In HSE06, eleven vertical levels in amorphous oxides were 0.9 eV from measured absorption, photoemission and detrapping energies (root mean square), which misses our bar of 0.6, though an absorption also has the attraction that these leave out. The error in a change was 1.2 eV, against 2.1 for predicting none. HSE06's thermodynamic levels in two silicate glasses failed against redox potentials in melts: under 80% of pairs were in order, and changes were worse than predicting none. A melt compensates each charge and these cells don't, and the errors follow the defect's charge, by about 1 eV for each unit.", "warnings": ["Some of these results are doubtful; see the notes after them."], "definitions": "A level is the Fermi level at which two relaxed charges are equal in energy, whatever barrier lies between them. A vertical level keeps the atoms of its first charge, and has no attraction between electron and hole. Each method's edges are its own highest filled and lowest empty levels of the same cell with nothing added. They can be tail states, and they and the film's own traps can lie on the miscoordinated atoms that a fast quench leaves. U is the level at which a charge gains an electron less that at which it loses one. It is given only at sites where every carrier is on or beside the defect, and the spin on the Sn changes in both steps with no bond between anions made or broken, so its mean needn't be the difference of the mean levels. A carrier counts as spread if under about half of it lies in a sphere of 15 atoms' volume. So small a cell can't hold a shallow, hydrogen-like state. A state with no unpaired electron is spin-restricted. Each method has its own state of each charge, which is the lowest that it found, except that one with a spread carrier has to be 0.7 eV lower to count, and one with a carrier trapped elsewhere 0.5 eV. Charges that weren't tried can be lower, as the film itself can trap further carriers. A bond is any contact within 0.45 Å of the covalent radii's sum that no third atom bridges at over 80°. Formation energies have the Fermi level at the method's own valence edge, and exchange atoms with grey Sn and Si. They leave out what the glass itself gained, where undoing the defect shows a gain. If the Sn held all the change, its formal valence would be the charge plus 4. An atom's spin or share is that in its Voronoi cell.", "charges_tried": ["+1", "0", "−1", "−2"], "site": "6 of 6", "place_angstrom": [2.59, 9.38, 1.37], "bonds_of_the_Si_that_was_there_in_r2scan": "O at 1.61, O at 1.61, O at 1.62, O at 1.63 Å", "the_host_cells_atoms_by_number_of_bonds_in_r2scan": {"O": {"2": 72}, "Si": {"4": 36}}, "structure_before_relaxing_made_from_the_r2scan_host": {"lattice_angstrom": [[11.895, -0.315, -0.535], [-0.315, 11.763, -0.245], [-0.535, -0.245, 11.568]], "positions_angstrom": {"O1": [7.01, 2.31, 7.44], "O2": [3.79, 7.68, 5.48], "O3": [6.27, 6.72, 5.61], "O4": [5.13, 6.77, 0.76], "O5": [3.93, 9.84, 2.13], "O6": [6.2, 2.15, 0.77], "O7": [4.77, 0.91, 2.58], "O8": [8.99, 0.63, 6.83], "O9": [10.83, 5.07, 5.82], "O10": [11.4, 1.51, 8.77], "O11": [4.18, 3.23, 3.4], "O12": [0.66, 2.2, 5.0], "O13": [10.05, 10.08, 6.47], "O14": [0.04, 6.63, 8.41], "O15": [2.13, 10.5, 0.28], "O16": [8.41, 5.44, 6.81], "O17": [2.08, 1.24, 6.97], "O18": [3.14, 10.77, 6.29], "O19": [2.69, 3.73, 0.5], "O20": [10.22, 3.77, 8.01], "O21": [8.09, 3.7, -0.16], "O22": [11.34, 9.87, 0.41], "O23": [8.19, 1.07, -0.55], "O24": [7.39, 6.51, 1.95], "O25": [7.14, 1.1, 5.07], "O26": [2.71, 5.65, 10.67], "O27": [1.07, 5.8, 0.58], "O28": [11.13, 7.71, 5.82], "O29": [10.66, 0.18, 4.89], "O30": [2.34, 1.82, 2.39], "O31": [4.39, 5.68, 4.0], "O32": [10.57, 6.44, 10.13], "O33": [2.72, 7.92, 7.86], "O34": [10.15, 0.17, 10.63], "O35": [3.76, 1.35, 0.21], "O36": [8.92, 3.07, 5.81], "O37": [5.31, 3.92, 5.64], "O38": [3.78, 5.61, 7.1], "O39": [8.96, 4.37, 2.26], "O40": [5.44, 11.28, 0.52], "O41": [9.53, -0.34, 1.28], "O42": [0.64, 4.11, 9.96], "O43": [2.88, 8.02, 0.55], "O44": [6.59, 4.36, 3.34], "O45": [10.07, 8.13, 8.19], "O46": [5.7, 10.63, 5.77], "O47": [10.46, 4.79, 0.2], "O48": [4.04, 7.93, 10.1], "O49": [5.84, 2.22, 9.77], "O50": [2.49, 10.02, 9.41], "O51": [0.55, 3.34, 7.46], "O52": [8.44, 6.0, 4.28], "O53": [2.68, 3.6, 5.96], "O54": [6.37, 9.0, 1.28], "O55": [4.45, 3.1, 7.88], "O56": [3.46, 1.0, 4.77], "O57": [0.42, 8.62, 10.13], "O58": [10.0, 2.28, 0.91], "O59": [5.52, 7.82, 3.32], "O60": [1.1, 1.72, 0.12], "O61": [11.25, 7.17, 1.14], "O62": [8.12, 10.59, 4.76], "O63": [6.15, 10.86, 3.13], "O64": [8.51, 7.96, 6.07], "O65": [1.36, 9.08, 2.39], "O66": [5.13, 0.51, 7.88], "O67": [4.7, 9.65, 8.07], "O68": [0.16, 11.23, 9.79], "O69": [-0.16, 0.5, 3.05], "O70": [0.94, 11.39, 4.85], "O71": [10.65, 9.41, 2.6], "O72": [1.41, 6.48, 6.14], "Si73": [6.69, 2.12, 11.11], "Si74": [2.58, 0.16, 5.86], "Si75": [11.22, 7.31, 8.96], "Si76": [-0.22, 8.99, 2.05], "Si77": [11.45, 6.03, 0.0], "Si78": [4.05, 4.07, 6.67], "Si79": [5.48, 10.26, 1.8], "Si80": [9.93, 8.48, 6.62], "Si81": [5.12, 0.99, 1.01], "Si82": [1.14, 10.05, 10.3], "Si83": [6.65, 11.24, 4.6], "Si84": [9.39, 3.79, 0.82], "Si85": [8.01, 1.81, 6.27], "Si86": [10.57, 10.74, 1.59], "Si87": [7.88, 6.53, 5.71], "Si88": [9.61, 0.86, 0.18], "Si89": [4.62, 10.83, 6.95], "Si90": [1.51, 4.69, 11.2], "Si91": [9.32, 11.23, 5.64], "Si92": [5.01, 7.03, 4.63], "Si93": [6.11, 7.49, 1.82], "Si94": [2.91, 6.91, 6.63], "Si95": [7.85, 5.31, 2.94], "Si96": [2.47, 2.16, 0.8], "Si97": [-0.25, 3.35, 8.85], "Si98": [0.13, 0.71, 4.62], "Si99": [1.46, 2.62, 6.36], "Si100": [9.59, 4.33, 6.61], "Si101": [5.17, 4.27, 4.07], "Si102": [5.61, 2.02, 8.21], "Si103": [-0.3, 0.79, 10.53], "Si104": [3.52, 8.88, 8.88], "Si105": [3.64, 1.73, 3.36], "Si106": [3.45, 6.96, 11.27], "Si107": [-0.07, 6.61, 6.78], "Sn108": [2.59, 9.38, 1.37]}}, "gap_in_hse06_ev": 7.48, "gap_in_r2scan_ev": 6.37, "levels": [{"charges": "+1/0", "above_valence_edge_in_hse06_ev": 0.18, "below_conduction_edge_in_hse06_ev": 7.3, "above_valence_edge_in_r2scan_ev": -0.34, "notes_on_hse06": ["Here the spin changes on the atoms beside the Sn, and hardly on the Sn itself."]}, {"charges": "0/−1", "above_valence_edge_in_hse06_ev": 5.45, "below_conduction_edge_in_hse06_ev": 2.03, "above_valence_edge_in_r2scan_ev": 4.41}, {"charges": "−1/−2", "above_valence_edge_in_hse06_ev": 6.23, "below_conduction_edge_in_hse06_ev": 1.26, "above_valence_edge_in_r2scan_ev": 5.32}], "vertical_levels": [{"from_charge": "+1", "to_charge": "0", "above_valence_edge_in_hse06_ev": 1.9, "below_conduction_edge_in_hse06_ev": 5.58}, {"from_charge": "0", "to_charge": "−1", "above_valence_edge_in_hse06_ev": 7.24, "below_conduction_edge_in_hse06_ev": 0.24}, {"from_charge": "−1", "to_charge": "0", "above_valence_edge_in_hse06_ev": 3.6, "below_conduction_edge_in_hse06_ev": 3.89}, {"from_charge": "−1", "to_charge": "−2", "above_valence_edge_in_hse06_ev": 7.71, "below_conduction_edge_in_hse06_ev": -0.23, "notes_on_hse06": ["Here it lies within the conduction band."]}, {"from_charge": "−2", "to_charge": "−1", "above_valence_edge_in_hse06_ev": 4.72, "below_conduction_edge_in_hse06_ev": 2.76}], "u_by_charge_in_hse06_ev": {"−1": 0.78}, "states_in_hse06": [{"charge": "+1", "unpaired_electrons": 1, "carriers": "on or beside the defect", "lowest_of_the_charges_tried_at_fermi_levels": "below 0.18 eV", "formation_energy_in_r2scan_ev": 5.38, "correction_included_in_hse06_ev": 0.56, "bonds_of_the_added_Sn": "O at 1.88, O at 1.89, O at 1.92, O at 2.03 Å", "atoms_with_most_spin": [{"atom": "O15", "spin": 0.56, "from_the_added_atom_angstrom": 2.0, "bonds": "Si at 1.71, Sn at 2.03 Å"}, {"atom": "O22", "spin": 0.33, "from_the_added_atom_angstrom": 3.1, "bonds": "Si at 1.72, Si at 1.72 Å"}], "other_minima": [{"uncorrected_energy_over_this_in_hse06_ev": 0.21, "unpaired_electrons": 1}], "unpaired_electrons_tried_in_either_method": [1], "starts": {"HSE06": 3, "r²SCAN": 9}, "largest_force_ev_per_angstrom": 0.024, "relaxed_positions_of_atoms_that_moved_over_0.15_angstrom": {"O5": [4.13, 9.95, 2.44], "O8": [9.0, 0.67, 6.98], "O13": [9.97, 10.05, 6.7], "O15": [1.67, 10.59, 0.36], "O22": [11.52, 9.78, 0.56], "O29": [10.75, 0.12, 5.13], "O32": [10.54, 6.27, 10.13], "O41": [9.56, -0.47, 1.11], "O43": [2.83, 7.98, 0.36], "O45": [9.9, 7.94, 8.21], "O47": [10.56, 4.6, 0.25], "O50": [2.44, 9.89, 9.65], "O57": [0.19, 8.61, 10.15], "O61": [11.14, 7.03, 1.11], "O62": [8.17, 10.61, 4.92], "O63": [6.36, 10.96, 3.17], "O65": [1.1, 8.8, 2.84], "O67": [4.64, 9.77, 8.17], "O69": [-0.31, 0.38, 3.19], "O71": [10.33, 9.27, 2.48], "Si75": [11.11, 7.19, 8.96], "Si76": [-0.38, 8.78, 2.21], "Si77": [11.46, 5.88, -0.01], "Si79": [5.65, 10.3, 1.9], "Si82": [0.95, 10.0, 10.26], "Si91": [9.33, 11.24, 5.84], "Sn108": [2.54, 9.31, 1.68]}}, {"charge": "0", "unpaired_electrons": 0, "lowest_of_the_charges_tried_at_fermi_levels": "above 0.18 eV and below 5.45 eV", "formation_energy_in_r2scan_ev": 5.04, "bonds_of_the_added_Sn": "O at 1.91, O at 1.91, O at 1.93, O at 1.93 Å", "unpaired_electrons_tried_in_either_method": [0], "starts": {"HSE06": 1, "r²SCAN": 8}, "largest_force_ev_per_angstrom": 0.017, "relaxed_positions_of_atoms_that_moved_over_0.15_angstrom": {"O5": [4.1, 9.93, 2.4], "O13": [9.93, 10.04, 6.73], "O15": [1.95, 10.73, 0.21], "O22": [11.27, 9.73, 0.58], "O29": [10.82, 0.12, 5.21], "O45": [9.94, 7.97, 8.25], "O47": [10.54, 4.64, 0.22], "O61": [11.11, 7.01, 1.22], "O63": [6.35, 10.95, 3.14], "O65": [1.06, 8.89, 2.78], "O68": [0.12, 11.27, 9.63], "O69": [-0.39, 0.35, 3.2], "O71": [10.3, 9.27, 2.66], "Si76": [-0.47, 8.82, 2.24], "Si79": [5.6, 10.3, 1.87], "Si86": [10.39, 10.61, 1.67], "Si91": [9.34, 11.24, 5.84], "Sn108": [2.45, 9.46, 1.56]}}, {"charge": "−1", "unpaired_electrons": 1, "carriers": "on or beside the defect", "lowest_of_the_charges_tried_at_fermi_levels": "above 5.45 eV and below 6.23 eV", "formation_energy_in_r2scan_ev": 9.44, "correction_included_in_hse06_ev": 0.28, "bonds_of_the_added_Sn": "O at 2.00, O at 2.01, O at 2.03, O at 2.08 Å", "atoms_with_most_spin": [{"atom": "Sn108", "spin": 0.5}, {"atom": "O65", "spin": 0.15, "from_the_added_atom_angstrom": 2.1, "bonds": "Si at 1.59, Sn at 2.08 Å"}, {"atom": "O5", "spin": 0.11, "from_the_added_atom_angstrom": 2.0, "bonds": "Si at 1.59, Sn at 2.01 Å"}], "unpaired_electrons_tried_in_either_method": [1], "starts": {"HSE06": 1, "r²SCAN": 12}, "largest_force_ev_per_angstrom": 0.022, "relaxed_positions_of_atoms_that_moved_over_0.15_angstrom": {"O4": [5.05, 7.01, 0.81], "O5": [4.29, 9.71, 2.29], "O8": [8.94, 0.62, 7.02], "O10": [11.28, 1.63, 8.81], "O13": [9.95, 10.02, 6.7], "O15": [1.98, 10.82, 0.1], "O20": [10.27, 3.92, 8.05], "O22": [11.32, 9.7, 0.65], "O24": [7.34, 6.42, 1.84], "O26": [2.67, 5.78, 10.79], "O29": [10.75, 0.18, 5.24], "O43": [2.67, 8.18, 0.57], "O45": [9.94, 7.92, 8.2], "O47": [10.48, 4.64, 0.1], "O48": [3.94, 8.06, 10.14], "O50": [2.41, 10.07, 9.26], "O54": [6.66, 9.03, 1.36], "O57": [0.31, 8.75, 10.02], "O59": [5.74, 7.79, 3.39], "O60": [1.2, 1.76, -0.02], "O61": [10.91, 6.99, 1.17], "O63": [6.42, 11.02, 3.09], "O65": [0.95, 8.63, 2.87], "O68": [0.1, 11.32, 9.55], "O69": [-0.41, 0.33, 3.25], "O71": [10.22, 9.24, 2.66], "Si76": [-0.52, 8.74, 2.29], "Si79": [5.7, 10.27, 1.83], "Si82": [1.07, 10.17, 10.18], "Si86": [10.4, 10.58, 1.69], "Si91": [9.32, 11.23, 5.86], "Si98": [0.07, 0.65, 4.75], "Si106": [3.29, 7.18, 11.38], "Sn108": [2.34, 9.74, 1.79]}}, {"charge": "−2", "unpaired_electrons": 0, "carriers": "on or beside the defect", "lowest_of_the_charges_tried_at_fermi_levels": "above 6.23 eV", "formation_energy_in_r2scan_ev": 14.76, "correction_included_in_hse06_ev": 1.4, "bonds_of_the_added_Sn": "O at 2.11, O at 2.14, O at 2.18, O at 2.40 Å", "unpaired_electrons_tried_in_either_method": [0, 2], "starts": {"HSE06": 1, "r²SCAN": 19}, "largest_force_ev_per_angstrom": 0.032, "relaxed_positions_of_atoms_that_moved_over_0.15_angstrom": {"O4": [5.0, 7.09, 0.83], "O5": [4.42, 9.61, 2.09], "O6": [6.35, 2.13, 0.8], "O8": [8.9, 0.61, 7.07], "O10": [11.25, 1.67, 8.83], "O13": [9.92, 10.01, 6.75], "O15": [2.01, 10.87, 0.05], "O20": [10.28, 3.95, 8.05], "O22": [11.35, 9.66, 0.77], "O24": [7.26, 6.41, 1.82], "O26": [2.61, 5.87, 10.84], "O27": [1.0, 5.7, 0.77], "O29": [10.74, 0.21, 5.34], "O32": [10.74, 6.39, 10.17], "O35": [3.94, 1.44, 0.18], "O36": [9.05, 3.02, 5.92], "O40": [5.67, 11.33, 0.53], "O43": [2.55, 8.24, 0.69], "O45": [9.93, 7.88, 8.22], "O47": [10.48, 4.64, 0.07], "O48": [3.83, 8.17, 10.21], "O50": [2.36, 10.13, 9.16], "O54": [6.8, 9.02, 1.37], "O57": [0.31, 8.79, 9.96], "O59": [5.77, 7.8, 3.42], "O60": [1.26, 1.8, -0.08], "O61": [10.81, 6.99, 1.14], "O62": [8.19, 10.62, 4.91], "O63": [6.45, 11.03, 3.08], "O65": [0.78, 8.45, 3.14], "O68": [0.06, 11.34, 9.5], "O69": [-0.49, 0.31, 3.34], "O71": [10.08, 9.22, 2.68], "Si76": [-0.57, 8.67, 2.42], "Si79": [5.8, 10.26, 1.78], "Si82": [1.07, 10.22, 10.16], "Si86": [10.37, 10.53, 1.74], "Si91": [9.29, 11.22, 5.92], "Si96": [2.59, 2.18, 0.69], "Si98": [0.03, 0.64, 4.81], "Si106": [3.18, 7.29, 11.48], "Sn108": [2.3, 9.89, 1.97]}}], "notes_on_the_results": {"warnings": ["HSE06 often shares a hole between two O in silica, as at five of our six sites of Al there, where spin resonance finds it on one."]}}